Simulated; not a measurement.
{"formula": "CsRb2ThI8", "space_group": "P2/m", "property": "Bader charges", "method": {"name": "r²SCAN+rVV10, with Bader's analysis of the density", "program": "our DFT code", "known_error": "In our tests on over 100 crystals, our DFT code's and VASP's mean charges of an element differed by 0.01 e in the median, and by about 0.3 e at most, in perchlorates, where our DFT code's match a calculation with all the electrons."}, "notes": ["Sites are numbered by element in the order of the structure's list, and are given only where an element's atoms differ by 0.05 e or more.", "A Bader charge is not an oxidation state: in a salt it's usually smaller, and in an alloy it also counts how the atoms share the space.", "Our own script averages the atoms' charges, and gives any maximum of the density on a bond between two like atoms of a non-metal or metalloid to those atoms.", "Electrons between the atoms, as in an electride, count as an atom's unless the density has a maximum there.", "The values leave out spin–orbit coupling."], "caution": "The crystal's structure or ground state is in some doubt; see the notes after the results.", "values": {"mean_charges_e": {"Cs": 0.86, "Rb": 0.83, "Th": 2.23, "I": -0.59}, "charges_of_unlike_sites_e": {"I1": -0.66, "I2": -0.41, "I3": -0.65}, "mean_basin_volumes_Å3": {"Cs": 43.0, "Rb": 29.0, "Th": 22.8, "I": 51.9}}, "structure": {"cell": {"a": 6.685, "b": 8.184, "c": 10.399, "beta": 108.62}, "sites": [["Cs", "1a", 0, 0, 0], ["Rb", "2n", 0.3457, 0.5, 0.6827], ["Th", "1g", 0.5, 0, 0.5], ["I", "2m", 0.3869, 0, 0.7651], ["I", "2n", 0.2453, 0.5, 0.9991], ["I", "4o", 0.1757, 0.2608, 0.3625]], "relaxed_in": "r²SCAN+rVV10", "starting_structure": "a calculated one from the Alexandria database"}, "ground_state": {"method": "r²SCAN+rVV10", "program": "our DFT code", "energy_above_hull_meV_per_atom": 23, "magnetic_order": "none"}, "notes_on_the_results": {"notes": ["The remaining notes are on the crystal's structure and ground state.", "The crystal's relaxation began in space group P-1 with 12 atoms in the primitive cell, and ended within 0.03 Å of the higher symmetry of space group P2/m.", "The ground state's Fermi level lies about 1.1 eV below a gap of about 0.9 eV, with 1 hole between them for every 12 atoms.", "In our runs, under 1% of the halogen-rich crystals that began from a measured structure were metals without moments. So the real crystal may distort, split its valences or take moments, and have a gap, though HSE06 seldom opened one in such a metal's own structure."]}, "run_times": {"this_property": ["Our DFT code, r²SCAN+rVV10 single point with Bader charges (12 atoms, 168 k-points): 39 s on 16 vCPUs (Intel Xeon)."]}}